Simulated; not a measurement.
{"formula": "Na2Ba2B10O17(OH)2", "space_group": "C2", "property": "spin–orbit splittings at the band edges", "method": {"name": "r²SCAN with spin–orbit coupling", "program": "dft", "known_error": "In our tests on 11 semiconductors with no atom heavier than tellurium, r²SCAN's split-off energies were typically 5% under the measured ones (in Carrier and Wei, arXiv:cond-mat/0403409), while its gaps are usually too narrow, and its spin splittings have had only one test against measurement (Sakano et al., arXiv:1205.3005)."}, "notes": ["The bands, and so the gap, were made self-consistent with spin–orbit coupling, with no atom moved.", "The remaining notes are on the crystal's structure and ground state.", "The gap in r²SCAN is typically 20 to 30% too narrow, by our tests."], "values": {"r²SCAN_gap_without_the_coupling_eV": 5.47, "r²SCAN_gap_with_the_coupling_eV": 5.47, "valence_top_at": "Γ", "conduction_bottom_at": "Γ", "valence_spin_splitting_meV": 0, "valence_spin_splitting_coefficient_α_eV_Å": "under 0.05", "conduction_spin_splitting_meV": 0, "conduction_spin_splitting_coefficient_α_eV_Å": "under 0.05"}, "structure": {"cell": {"a": 11.452, "b": 6.678, "c": 9.339, "beta": 93.68}, "sites": [["Na", "2a", 0, -0.0026, 0], ["Na", "2a", 0, 0.4821, 0], ["Ba", "4c", 0.1685, 0.1899, 0.3934], ["H", "4c", 0.2119, 0.8559, 0.828], ["B", "4c", 0.0325, 0.5194, 0.6735], ["B", "4c", 0.0521, 0.8854, 0.6365], ["B", "4c", 0.1173, 0.7515, 0.23], ["B", "4c", 0.1637, 0.2086, 0.7245], ["B", "4c", 0.2485, 0.2507, 0.9721], ["O", "2b", 0, 0.9582, 0.5], ["O", "4c", 0.0295, 0.9024, 0.2491], ["O", "4c", 0.066, 0.3236, 0.6517], ["O", "4c", 0.069, 0.5475, 0.2591], ["O", "4c", 0.0942, 0.6741, 0.6232], ["O", "4c", 0.1404, 0.7506, 0.0718], ["O", "4c", 0.1501, 0.2236, 0.8834], ["O", "4c", 0.1588, 0.001, 0.6759], ["O", "4c", 0.2257, 0.7962, 0.3131], ["O", "4c", 0.2285, 0.2788, 0.1146]], "relaxed_in": "r²SCAN", "starting_structure": "a measured one from the Crystallography Open Database"}, "ground_state": {"method": "r²SCAN", "program": "dft", "energy_above_hull_meV_per_atom": 0, "magnetic_order": "none"}, "notes_on_the_results": {"notes": ["Without the coupling, neither edge is a threefold level that lies clear of the other bands, so no split-off energy is given.", "Spins at the valence edge: the band's two branches lie within 1 meV of each other. Near Γ they have no splitting that is linear in k, or one with a coefficient under 0.05 eV Å. The fit gives about 0.006, which is too small to be resolved here.", "Spins at the conduction edge: the band's two branches lie within 1 meV of each other. Near Γ they have no splitting that is linear in k, or one with a coefficient under 0.05 eV Å."]}, "run_times": {"this_property": ["r²SCAN+SOC single point with band energies (35 atoms, 30 k-points, with a search for the band edges over many further k-points): 87 s on 16 vCPUs (AMD EPYC)."]}}